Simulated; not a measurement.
{"formula": "C10H12BN3O2", "space_group": "Pc", "property": "orbital make-up of the electronic states", "method": {"name": "r²SCAN+rVV10, with Löwdin's projections of the states", "program": "our DFT code", "known_error": "In our tests on 61 crystals, our DFT code and VASP agreed within 0.05 eV on a centre and 1 point on a share nine times in ten, but another choice of orbitals often changes a share by 10 to 60% of itself, and typically moves a centre by 0.1 eV, or by 0.3 for an early metal's d and 0.7 for a metal's p."}, "notes": ["Our DFT code projects the states on free atoms' orbitals, made orthogonal by Löwdin's method, and our own script averages over energy, so counts and shares are approximate.", "A shell's centre is the mean energy of the middle 80% of its filled states, over all its element's atoms, and its marks are the means around their 10% and 90% points. Its count includes its share of the bonds, so a formally empty shell has one too.", "What a shell has below the lowest energy that is counted, as in the 2s bands of N, O and F, is left out, so its count can be short.", "Energies are from the valence-band top, and states are counted down to −12 eV. A shell may have gaps between its marks, so its centre is a mean and needn't be a level. Weight in a distant band can pull a mark far out, and the centre too.", "The shares of the highest filled and the lowest empty state are means over any states that are degenerate with them. Those within 0.3 eV can differ, since a flatter band nearby can outweigh that state.", "The rest of the states lies in shells that aren't named, such as most elements' outer s, or in no orbital, as between the atoms.", "The remaining notes are on the crystal's structure and ground state.", "In a crystal of molecules, the gap in r²SCAN+rVV10 was typically 35 to 45% narrower than by G₀W₀ in our tests."], "structure": {"cell": {"a": 8.449, "b": 5.845, "c": 10.11, "beta": 105.49}, "sites": [["C", "2a", 0, 0.0589, 0], ["C", "2a", 0.0123, 0.4236, 0.1327], ["C", "2a", 0.3885, 0.0991, 0.2255], ["C", "2a", 0.4521, 0.2966, 0.3217], ["C", "2a", 0.6695, 0.4131, 0.0842], ["C", "2a", 0.7472, 0.2469, 0.0264], ["C", "2a", 0.761, 0.4169, 0.6673], ["C", "2a", 0.9, 0.1065, 0.399], ["C", "2a", 0.9188, 0.2481, 0.0517], ["C", "2a", 0.9309, 0.4126, 0.6903], ["H", "2a", 0.2213, 0.292, 0.5359], ["H", "2a", 0.2754, 0.4992, 0.3674], ["H", "2a", 0.3827, 0.3627, 0.7749], ["H", "2a", 0.4672, 0.2403, 0.4273], ["H", "2a", 0.5712, 0.3536, 0.3117], ["H", "2a", 0.5367, 0.4121, 0.0642], ["H", "2a", 0.6737, 0.1169, 0.9617], ["H", "2a", 0.6981, 0.288, 0.7116], ["H", "2a", 0.8156, 0.1996, 0.4446], ["H", "2a", 0.8258, 0.0198, 0.3077], ["H", "2a", 0.9792, 0.2306, 0.3683], ["H", "2a", 1.0015, 0.2779, 0.7537], ["B", "2a", 0.2023, 0.4182, 0.1406], ["O", "2a", 0.2472, 0.4557, 0.5329], ["O", "2a", 0.4565, 0.0896, 0.7364], ["N", "2a", 0.156, 0.0116, 0.0433], ["N", "2a", 0.2487, 0.1651, 0.1349], ["N", "2a", 0.3283, 0.4834, 0.2864]], "relaxed_in": "r²SCAN+rVV10", "starting_structure": "a measured one from the Crystallography Open Database"}, "values": {"filled_shells": {"C 2p": {"electrons_per_atom": 2.8, "centre_eV": -4.62, "lower_mark_eV": -8.9, "upper_mark_eV": -0.9}, "H 1s": {"electrons_per_atom": 0.6, "centre_eV": -5.55, "lower_mark_eV": -9.3, "upper_mark_eV": -2.9}, "B 2p": {"electrons_per_atom": 1.5, "centre_eV": -5.08, "lower_mark_eV": -8.9, "upper_mark_eV": -1.5}, "O 2p": {"electrons_per_atom": 4.8, "centre_eV": -3.35, "lower_mark_eV": -7.3, "upper_mark_eV": -0.7}, "N 2p": {"electrons_per_atom": 3.5, "centre_eV": -5.3, "lower_mark_eV": -9.5, "upper_mark_eV": -0.7}}, "shares_within_0.3_eV_of_the_valence_band_top_percent": {"N 2p": 40, "C 2p": 37, "O 2p": 16, "H 1s": 3, "B 2p": 1, "the rest": 4}, "shares_within_0.3_eV_of_the_conduction_band_bottom_percent": {"C 2p": 69, "N 2p": 19, "O 2p": 4, "H 1s": 4, "the rest": 4}, "shares_of_the_highest_filled_state_percent": {"N 2p": 40, "C 2p": 34, "O 2p": 19, "H 1s": 2, "B 2p": 1, "the rest": 4}, "shares_of_the_lowest_empty_state_percent": {"C 2p": 68, "N 2p": 17, "H 1s": 5, "O 2p": 5, "B 2p": 1, "the rest": 5}}, "ground_state": {"method": "r²SCAN+rVV10", "program": "our DFT code", "energy_above_hull_meV_per_atom": 203, "magnetic_order": "none"}, "run_times": {"this_property": ["Our DFT code, r²SCAN+rVV10 single point with density of states (56 atoms, 45 k-points, 420-point k-mesh for the density of states): 2.1 min on 16 vCPUs (AMD EPYC)."]}}